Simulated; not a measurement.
{"material": "amorphous Sb₅₀Se₅₀", "family": "selector and phase-change alloys", "design": {"base": "Se", "second": "Sb", "second_percent": 50, "third": null, "third_percent": 0, "fourth": null, "fourth_percent": 0}, "nominal_atomic_percent": {"Sb": 50.0, "Se": 50.0}, "method": "One cell of this glass, which learned potentials quenched from the melt and DFT then relaxed. One cell's values scatter about the glass's. The melts were cooled under a load, which was chosen to bring six trial glasses near their measured densities. So fast a quench leaves more disorder than a real glass has, and the composition may really crystallise or unmix. VASP then calculated the cells in r²SCAN+rVV10 at one k-point, without spin. A learned potential proposes how the ions follow a strain or a field, and directions in which it slides are pinned. That can leave one cell's modulus a fifth too high. The moduli are Voigt's averages, an upper bound. Neighbours are counted within 0.4 Å of the sum of their covalent radii but not across four-membered rings, and their means are over the atoms. The mean bond length averages each kind of bond's median. The formation energy is from the elements' crystals and molecules, with no correction. The electrons' responses are plain r²SCAN's. The spectrum is of independent electrons on a finer mesh, with the empty bands raised by HSE06's shift. Tauc's line is fitted where α is 100,000 to 400,000 per cm. The index is at 1550 nm, from that spectrum alone. The index leaves out the defects' absorption, below the Tauc gap or under 0.25 eV in r²SCAN. A nearly gapless cell's index can be a fifth from the others'.", "check_against_measurements": {"summary": "Against measurements on chalcogenide films and glasses, this method's mean error, and its root-mean-square error in a change, were: density 3% low and 4% (32 cases, and 1 with no value); Young's modulus 14% low and 20% (32 cases); index 7% high and 11% (18 cases); dielectric constant κ 4% high and 24% (8 cases, and 2 with no value); Tauc gap 22% low and 29% (27 cases). Over amorphous materials of all sorts, they were 1% high and 2% for 50 bond lengths, and 1% high and 13% for 53 coordination numbers. Between like materials the Tauc gap did no better than predicting no change. There were too few cases to judge dielectric constant κ. No formation energy or thermal conductivity was compared.", "properties": {"density": {"bar": "met", "least_change_taken_as_resolved": "10%"}, "Young's modulus": {"bar": "missed, with an error in a change of 20%, against a bar of 13% and 44% for predicting no change", "least_change_taken_as_resolved": "22%"}, "refractive index": {"bar": "missed, with an error in a change of 11%, against a bar of 3.5% and 22% for predicting no change", "least_change_taken_as_resolved": "13%"}, "mean bond length": {"bar": "missed, with an error in a change of 2.7% among films, against a bar of 2% and 22% for predicting no change", "least_change_taken_as_resolved": "4%"}, "mean coordination number": {"bar": "missed, with an error in a change of 13% (15% among films), against a bar of 10% and 69% for predicting no change", "least_change_taken_as_resolved": "17%"}}, "failed": {"Tauc gap, between like materials": "an error in a change of 29%, against a bar of 9% and 24% for predicting no change"}}, "atoms_in_the_cell": {"Sb": 50, "Se": 50}, "density_g_per_cm3": 5.417, "youngs_modulus_gpa": 22.656, "mean_coordination": 2.62, "mean_bond_length_angstrom": 2.701, "formation_energy_ev_per_atom": -0.13, "static_dielectric_constant": 27.383, "refractive_index": 3.805, "tauc_gap_ev": 0.937, "bulk_modulus_gpa": 17.434, "shear_modulus_gpa": 8.827, "electronic_dielectric_constant": 12.985, "hse06_gap_between_levels_at_gamma_ev": 1.102, "failures": [], "structure_from_the_learned_potential": {"cubic_cell_side_angstrom": 14.43, "positions_angstrom": {"Sb": [[8.695, 6.999, 3.318], [10.909, 11.335, 0.256], [7.336, 12.088, 9.553], [6.06, 7.376, 5.391], [13.153, 4.105, 6.007], [6.271, 9.93, 11.132], [6.404, 5.311, 7.406], [7.931, 0.048, 5.971], [3.411, 8.214, 6.24], [3.331, 1.642, 14.367], [0.624, 3.54, 13.693], [11.957, 3.404, 1.562], [6.132, 3.232, 12.066], [10.265, 11.515, 6.986], [1.787, 1.458, 3.513], [12.807, 2.964, 12.019], [8.659, 14.007, 12.497], [5.08, 1.86, 8.173], [2.99, 9.052, 11.78], [2.171, 9.808, 1.959], [11.73, 1.054, 13.977], [6.982, 10.134, 7.31], [9.472, 8.187, 9.351], [6.977, 8.737, 0.19], [4.936, 5.94, 3.113], [14.237, 12.728, 6.919], [13.918, 5.68, 2.275], [3.233, 7.237, 8.958], [12.261, 7.966, 6.105], [13.865, 9.818, 4.472], [3.471, 5.912, 13.078], [4.297, 7.923, 1.101], [10.995, 7.242, 1.445], [3.97, 12.789, 2.79], [7.98, 9.738, 2.741], [1.054, 1.763, 8.91], [13.634, 13.105, 2.481], [12.033, 0.126, 9.526], [9.161, 2.83, 7.377], [11.801, 5.3, 8.306], [0.116, 11.387, 13.302], [2.552, 12.911, 10.814], [11.583, 6.947, 12.025], [6.181, 1.947, 2.382], [0.327, 7.563, 8.97], [3.637, 1.822, 11.452], [8.285, 12.556, 0.576], [9.708, 3.45, 3.462], [4.249, 10.939, 6.612], [2.687, 4.765, 5.65]], "Se": [[0.364, 13.683, 0.202], [10.244, 8.519, 13.751], [5.947, 3.105, 6.002], [3.165, 10.636, 9.646], [13.862, 5.258, 9.905], [11.76, 5.866, 4.595], [7.111, 5.687, 1.677], [1.887, 13.187, 4.254], [0.536, 6.087, 6.31], [12.111, 12.295, 5.338], [5.749, 0.574, 0.217], [11.091, 13.578, 1.807], [9.921, 8.926, 5.797], [1.545, 4.254, 2.952], [4.325, 4.046, 0.302], [10.796, 3.142, 9.375], [13.067, 12.161, 9.17], [2.134, 2.223, 6.028], [1.251, 7.988, 3.559], [9.286, 6.232, 11.017], [11.15, 13.309, 12.178], [10.888, 2.21, 5.414], [6.48, 8.155, 9.038], [0.651, 10.17, 6.739], [5.556, 5.709, 11.522], [2.022, 4.201, 11.584], [4.858, 10.689, 4.03], [14.249, 0.888, 11.169], [0.247, 6.033, 14.196], [13.638, 1.146, 3.375], [10.5, 4.948, 0.058], [8.628, 1.193, 2.669], [11.931, 8.852, 10.295], [4.892, 13.797, 11.356], [10.625, 10.015, 2.534], [8.97, 5.34, 6.718], [8.883, 10.222, 11.023], [14.216, 9.662, 0.758], [7.104, 2.554, 9.685], [0.508, 8.514, 11.556], [3.397, 4.725, 8.328], [5.275, 0.212, 4.128], [2.343, 13.961, 8.39], [5.889, 13.864, 7.521], [8.37, 12.045, 5.224], [9.657, 14.074, 8.025], [2.744, 11.145, 13.436], [13.397, 1.155, 7.445], [9.331, 1.905, 13.423], [6.352, 11.189, 13.823]]}}, "structure_relaxed_by_dft": {"cubic_cell_side_angstrom": 14.544, "positions_angstrom": {"Sb": [[8.746, 7.068, 3.413], [11.003, 11.439, 0.264], [7.265, 12.273, 9.695], [6.02, 7.472, 5.432], [13.239, 4.141, 6.049], [6.402, 9.999, 11.25], [6.452, 5.378, 7.448], [8.105, 0.129, 6.084], [3.384, 8.303, 6.326], [3.358, 1.646, 14.51], [0.566, 3.513, 13.779], [12.039, 3.45, 1.563], [6.112, 3.138, 12.105], [10.309, 11.594, 6.889], [1.871, 1.423, 3.565], [12.944, 2.929, 12.006], [8.811, 14.207, 12.582], [5.063, 1.866, 8.188], [3.063, 9.056, 11.885], [2.265, 9.901, 2.006], [11.937, 1.038, 14.084], [7.031, 10.376, 7.398], [9.718, 8.553, 9.426], [6.994, 8.798, 0.25], [4.945, 6.01, 3.146], [14.252, 12.874, 6.865], [14.004, 5.672, 2.349], [3.277, 7.255, 9.026], [12.348, 8.088, 6.117], [13.954, 9.858, 4.407], [3.501, 5.886, 13.123], [4.297, 7.969, 1.12], [11.022, 7.306, 1.525], [4.145, 12.904, 2.817], [8.037, 9.797, 2.8], [1.087, 1.695, 9.041], [13.824, 13.16, 2.487], [12.102, 0.159, 9.587], [9.202, 2.899, 7.447], [11.92, 5.359, 8.37], [0.147, 11.312, 13.41], [2.542, 12.906, 10.903], [11.555, 7.004, 12.171], [6.272, 1.995, 2.389], [0.371, 7.596, 9.063], [3.59, 1.711, 11.581], [8.381, 12.702, 0.542], [9.821, 3.47, 3.505], [4.246, 11.028, 6.678], [2.68, 4.725, 5.741]], "Se": [[0.387, 13.636, 0.161], [10.214, 8.518, 13.909], [5.92, 3.198, 6.052], [3.249, 10.654, 9.748], [13.965, 5.311, 10.003], [11.82, 5.955, 4.689], [7.16, 5.745, 1.754], [2.004, 13.287, 4.23], [0.534, 6.099, 6.377], [12.148, 12.496, 5.293], [5.801, 0.6, 0.223], [11.272, 13.599, 1.821], [10.007, 9.045, 5.661], [1.471, 4.209, 3.038], [4.369, 4.048, 0.275], [10.838, 3.251, 9.448], [13.069, 12.299, 9.123], [2.147, 2.162, 6.109], [1.294, 8.117, 3.646], [9.288, 6.518, 10.928], [11.289, 13.485, 12.288], [10.959, 2.212, 5.506], [6.686, 8.362, 9.074], [0.549, 10.348, 6.712], [5.522, 5.598, 11.505], [2.023, 4.198, 11.716], [4.935, 10.784, 4.111], [14.359, 0.803, 11.252], [0.196, 5.992, 14.353], [13.843, 1.086, 3.366], [10.485, 5.018, 0.186], [8.715, 1.217, 2.735], [12.069, 9.011, 10.614], [4.883, 13.85, 11.479], [10.66, 10.138, 2.531], [8.973, 5.325, 6.592], [8.973, 10.563, 11.113], [14.491, 9.527, 0.731], [7.089, 2.511, 9.73], [0.592, 8.488, 11.669], [3.433, 4.762, 8.368], [5.381, 0.248, 4.133], [2.303, 13.966, 8.484], [5.946, 14.051, 7.492], [8.441, 12.284, 5.15], [9.695, 14.116, 8.145], [2.779, 11.148, 13.536], [13.491, 1.302, 7.584], [9.488, 1.904, 13.688], [6.467, 11.283, 13.946]]}}, "run_times": ["melt and quench on a learned NEP in LAMMPS, and an anneal on PET-MAD-S 1.6, 6 runs (100 atoms): 675 to 1,226 s each on 4 vCPUs (AMD EPYC, Intel Xeon).", "r²SCAN+rVV10 relaxation in VASP, 5 runs (100 atoms): 433 to 1,209 s each on 16 vCPUs (AMD EPYC, Intel Xeon).", "r²SCAN response to a field in VASP, 2 runs (100 atoms): 1,464 to 2,997 s each on 16 vCPUs (AMD EPYC, Intel Xeon).", "r²SCAN+rVV10 force constants in VASP, 2 runs (100 atoms): 423 to 739 s each on 16 vCPUs (AMD EPYC, Intel Xeon).", "r²SCAN+rVV10 elastic constants in VASP, 5 runs (100 atoms): 713 to 1,429 s each on 16 vCPUs (AMD EPYC, Intel Xeon).", "HSE06 levels in VASP, 3 runs (100 atoms): 148 to 236 s each on 16 vCPUs (AMD EPYC, Intel Xeon).", "r²SCAN optical spectrum in VASP, 3 runs (100 atoms): 549 to 749 s each on 16 vCPUs (AMD EPYC, Intel Xeon).", "r²SCAN response to a field in VASP, with no result: 5,948 s on 16 vCPUs (AMD EPYC)."]}